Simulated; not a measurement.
{"formula": "RuB", "space_group": "P-6m2", "property": "barrier to an atom's migration", "of": {"atom": "B", "mechanism": "vacancy", "path": "the easiest"}, "method": {"name": "r²SCAN in a supercell, on paths from nudged elastic bands in the learned potential PET-MAD", "program": "The DFT code, with UPET 0.3.1 and ASE 3.30 for the paths", "known_error": "For vacancies in eight pure metals in our tests, plain r²SCAN missed measured barriers by 0.12 eV on average."}, "notes": ["The barrier is the least energy, above the lowest form of one isolated vacancy, at which the hops that were found join into an endless path. The energy to make the vacancy, its binding to other defects, and zero-point motion are left out.", "The supercell has 54 atoms and repeats every 8.5 Å, with the crystal's lattice held. The vacancy is neutral, since the crystal is a metal.", "The potential's own values and the size corrections come from structures that the learned potential PET-MAD relaxed and DFT didn't. The potential was trained on r²SCAN.", "Each energy has its own size correction, for the strain between the defect and its periodic copies, which the potential finds in a cell of 324 atoms.", "The search follows a limited number of forms and hops, and can miss a lower path.", "Fixed settings of the search for hops, unless a run says otherwise: BFGS relaxes the defect's forms to 0.015 eV/Å or for 150 steps, whichever comes first. A band starts with 5 to 9 images between its ends, and has springs of 1 eV/Å² and the improved tangent. FIRE moves it to 0.3 eV/Å or for 25 steps, and then, with its top image climbing and looser limits for the others, to 0.04 eV/Å or for 80 steps. A band that passes a resting place is split there. A top image that hasn't settled is then moved on its own, by BFGS. A hop is given up if its ends relax to other places, if over 0.12 eV/Å is left on its top image, or if an atom jumps over 2.2 Å between images. In a larger cell BFGS relaxes each form and saddle to 0.01 eV/Å or for 110 steps, with a saddle kept from moving along its band. Any band still running 120 minutes into the search is stopped, and so is any relaxation at 180 minutes.", "Fixed settings of DFT's correction of a hop: it takes up to 10 quasi-Newton steps, which start from the potential's force constants and move no atom over 0.2 Å. They end once the next is predicted to change the energy by under 0.02 eV, or 0.06 after the last that is allowed, and that change is added. A saddle whose first forces reach 0.15 eV/Å (rms) is also tested by a step off it, if any step is left."], "structure": {"cell": {"a": 2.857, "c": 2.845}, "sites": [["Ru", "1a", 0, 0, 0], ["B", "1d", "1/3", "2/3", 0.5]], "relaxed_in": "r²SCAN", "starting_structure": "a calculated one from the Materials Cloud three-dimensional crystals database, as copied in the data set Massive Atomic Diversity"}, "values": {"barrier_eV": 0.81, "path_crosses_the_crystal": "in the ab plane", "hops_calculated_in_DFT": [{"between": "two B sites", "length_Å": 2.86, "direction": "along a", "saddle_above_the_lowest_form_eV": 0.81}], "neighbours_of_the_moving_atom": {"at_the_limiting_saddle": "4 Ru at 2.03 to 2.06 Å and 1 B at 2.14 Å", "nearest_other_atom_there": "Ru at 2.77 Å", "nearest_Ru_there_had_they_not_moved": "2.00 to 2.03 Å", "nearest_Ru_when_it_is_on_its_lattice_site": "6 at 2.18 Å"}, "size_correction_in_the_barrier_eV": 0.01, "by_the_learned_potential_alone": {"barrier_eV": 0.99, "energies_along_the_limiting_hop_without_size_correction_eV": [0.0, 0.24, 0.76, 0.98, 0.58, 0.99, 0.78, 0.24, 0.0], "limiting_hop_bows_by_Å": 0.7}}, "ground_state": {"method": "r²SCAN", "program": "dft", "energy_above_hull_meV_per_atom": 0, "magnetic_order": "none"}, "notes_on_the_results": {"notes": ["In the potential, and before any correction for the cell's size, the limiting hop has a resting place on the way, 0.41 eV below the saddle.", "On the potential's vacancy and saddle, r²SCAN found forces of 0.13 eV/Å (rms). Relaxing them in r²SCAN moved atoms by up to 0.05 Å. That took 1 step for the vacancy and 1 step for the saddle.", "Joining hops into one network in all three directions takes 3.82 eV, by a calculation that rests partly on structures which only the potential relaxed.", "In the supercell the potential has 0.99 eV for the saddle that limits its own easiest path, and on the same structures, with no atom moved, a second potential, PET-OMat, has 0.91 eV."]}, "run_times": {"this_property": ["The learned potential PET-MAD, relaxations and nudged elastic bands for a vacancy's hops (53 atoms, at least 3 paths, minima and saddles relaxed again with 323 atoms): 5.6 min on 16 vCPUs (AMD EPYC).", "The learned potential PET-MAD, finite-difference Hessian to precondition DFT's steps, 2 runs (53 atoms): 29 to 30 s each on 4 vCPUs (AMD EPYC).", "r²SCAN single point, 4 runs (53 atoms, 5×5×5 k-mesh): 33 to 72 s each on 16 vCPUs (AMD EPYC), summing to 3.4 min.", "Together these used 2.5 vCPU-hours."]}}